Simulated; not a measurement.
{"formula": "HfMnAu4", "space_group": "C2/m", "property": "Mössbauer parameters", "of": {"nucleus": "197Au"}, "method": {"name": "r²SCAN", "program": "dft", "known_error": "Those of linear gold(I) were 11 to 38% too small, and those of square-planar gold(III) up to 1.9 mm/s off, most of all where the measured one is near zero. These runs use the DFT code's usual PAW data, as the ground state did."}, "notes": ["The hyperfine field rests on the calculated magnetic order, leaves out its orbital and dipolar parts, which can be as large, and isn't given as a value. It has hardly been tested at this nucleus, and may be several times off.", "Spin–orbit coupling is left out, which can move the gradients at and beside Hf and Au. In our tests it moved some heavy elements' by next to nothing, and Bi's in Bi₂Se₃ by over half.", "The gradients are those of the magnetic state, whose order, uneven filling of the orbitals or slight distortion can give a site a gradient or an asymmetry that the structure's symmetry forbids.", "The line was fitted to shifts from −1.47 to +2.45 mm/s, so one outside that range may be further off.", "The remaining notes are on the crystal's structure and ground state.", "r²SCAN can give a metal moments that are too large, or that the real one lacks, and can choose the wrong order."], "structure": {"cell": {"a": 9.353, "b": 3.511, "c": 6.949, "beta": 111.42}, "sites": [["Hf", "2a", 0, 0, 0], ["Mn", "2c", 0, 0, 0.5], ["Au", "4i", 0.3358, 0, 0.1707], ["Au", "4i", 0.338, 0, 0.6656]], "relaxed_in": "r²SCAN", "starting_structure": "a guess, made by putting other elements into another crystal's structure, and relaxing or resizing it with learned potentials"}, "values": {"sites": {"Au1": {"isomer_shift_mm_per_s": null, "quadrupole_splitting_mm_per_s": -1.46, "Vzz_1e21_V_per_m2": -13.2, "asymmetry": 0.51, "Vzz_axis": "along its bonds to Au and Hf", "contact_hyperfine_field_T": null}, "Au2": {"isomer_shift_mm_per_s": null, "quadrupole_splitting_mm_per_s": -1.45, "Vzz_1e21_V_per_m2": -13.7, "asymmetry": 0.05, "Vzz_axis": "along its bonds to Au and Mn", "contact_hyperfine_field_T": null}}}, "ground_state": {"method": "r²SCAN", "program": "dft", "energy_above_hull_meV_per_atom": 0, "magnetic_order": "ferromagnetic"}, "notes_on_the_results": {"notes": ["The parameters are for atoms at rest. Velocities are for the γ ray of 77.3 keV. The splitting has the sign of eQVzz, for the ground level's tabulated quadrupole moment Q of +547 mb (Stone, IAEA, INDC(NDS)-0833, 2021). A site's number counts its element's sites in the structure's order.", "At Au1 the isomer shift comes out as +3.46 mm/s.", "At Au1 the calculation gives a contact hyperfine field of −30.8 T, counted as positive along the crystal's net spin moment.", "At Au2 the isomer shift comes out as +3.17 mm/s.", "At Au2 the calculation gives a contact hyperfine field of −51.9 T, counted as positive along the crystal's net spin moment.", "By Löwdin's projections in the DFT code, Au1's d orbitals hold 9.62 electrons, and dxy + dx²−y² − (dxz + dyz)/2 − dz² is +0.05, with z along the axis of Vzz; Au2's d orbitals hold 9.65 electrons, and dxy + dx²−y² − (dxz + dyz)/2 − dz² is +0.01, with z along the axis of Vzz. These counts move charge from anions to cations, so they compare only between sites with like neighbours, and to about 0.03 electron. A positive imbalance makes Vzz more positive, but uneven p orbitals, which aren't counted, often outweigh it.", "The isomer shift is against a source in Pt, from the density at the nucleus by a straight line that is fitted to the measured shifts of 12 sites. It misses those by nearly a fifth of their range, so the shift isn't given as a value."]}, "run_times": {"this_property": ["r²SCAN single point with electric field gradients (6 atoms, 3,840 k-points, spin-polarised): 88 s on 16 vCPUs (Intel Xeon).", "r²SCAN single point with electric field gradients on a coarser k-mesh as a check (6 atoms, 1,728 k-points, spin-polarised): 3.0 min on 16 vCPUs (Intel Xeon).", "r²SCAN single point (6 atoms, 960 k-points, spin-polarised): 57 s on 16 vCPUs (AMD EPYC).", "Together these used 87 vCPU-minutes."]}}